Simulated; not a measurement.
{"formula": "Na2Ni3(PO4)2(OH)2", "space_group": "C2/m", "property": "lattice thermal conductivity", "of": {"temperature_K": 300}, "method": {"name": "the phonons' Boltzmann equation with three-phonon, four-phonon and isotope scattering but none by spins, and wave-like tunnelling between branches, on forces from r²SCAN+U", "program": "The DFT code, phono3py 4.13 and FourPhonon 1.3, with our own scripts for the force constants", "known_error": "In our tests near 300 K, some in PBEsol, crystals that were too anharmonic for this method or had imaginary modes came out at 0.3 to 4 times the measured value."}, "notes": ["The crystal is taken as perfectly ordered, and any mixing of its elements on one kind of site, as in a solid solution, would usually lower the conductivity, and greatly if their masses differ widely.", "An element's sites are numbered in the order in which the structure lists them.", "Wavevectors q are in the reciprocal axes of the conventional cell.", "The remaining notes are on the crystal's structure and ground state.", "In our tests on oxides of divalent Mn or Ni, the gap in r²SCAN with a U was mostly too narrow, by up to 1.8 eV.", "r²SCAN+U can choose the wrong magnetic order, or give one to a crystal that really has none."], "caution": "Some of these results are doubtful; see the notes after them.", "values": {"conductivity_W_per_m_K": null}, "structure": {"cell": {"a": 14.238, "b": 5.679, "c": 4.941, "beta": 104.07}, "sites": [["Na", "4i", 0.2325, 0, 0.2863], ["Ni", "2a", 0, 0, 0], ["Ni", "4h", 0, 0.2677, 0.5], ["H", "4i", 0.1426, 0, 0.7534], ["P", "4i", 0.3742, 0, 0.9032], ["O", "4i", 0.0722, 0, 0.7113], ["O", "4i", 0.2639, 0, 0.8059], ["O", "4i", 0.4046, 0, 0.2277], ["O", "8j", 0.0881, 0.2749, 0.2173]], "relaxed_in": "r²SCAN+U (U = 2.4 eV on Ni)", "starting_structure": "a calculated one from the Materials Project"}, "ground_state": {"method": "r²SCAN+U", "program": "dft", "energy_above_hull_meV_per_atom": 0, "magnetic_order": "antiferromagnetic"}, "notes_on_the_results": {"notes": ["The conductivity isn't settled, since the calculation gives its phonons a mean width of 9.4% of their frequencies, which is too wide for the method, whose limit is 8%. That width may be the method's error, since the crystal has stiff bonds, with phonons up to 3538 cm⁻¹, and where such bonds swing, as in a molecular ion, this method can overstate four-phonon scattering. Without four-phonon scattering, whose calculated rates are unsure once they are so high, the mean width would be 5.0%. The fitted force constants give no imaginary phonon.", "The solution itself came to 1.42 W/(m K), as a mean over directions. That and the figures below may be far off, and count as no values. In our tests, crystals that were too anharmonic mostly came out at 0.4 to 0.9 times their measured conductivities, but CuI at 4 times. The force constants were fitted to the forces in 38 randomly displaced supercells, with Born charges found by perturbation theory with PBEsol+U, on the crystal as relaxed in that, with a U of 6.2 eV on Ni.", "By direction, the solution came to 1.24 W/(m K) along a, 1.61 along b and 1.49 along c, and its principal values are 1.14, 1.52 and 1.61. The lowest lies 16° from the normal to b and c.", "The forces are those of the antiferromagnetic state that was calculated, at 0 K. Its spins then have less symmetry than the crystal, so the fit averages the force constants over their domains, and misses the harmonic forces by 0.7%. Heat that the spins carry is left out, and so is their scattering of phonons. That scattering would lower the lattice's part, above all where the spins are disordered. In our test at 300 K, MnF₂, MnO and MnTe, and NiO and Fe₂O₃ with a U, came out at 0.7 to 1.4 times their measured conductivities, but Cr₂O₃ at 3.4 times.", "The heat capacity is 2.68 MJ/(m³ K). In displacements as large as classical thermal motion's, the cubic forces are 15% of the harmonic ones. The strongest bonds set that figure, which says little of a loosely held atom. Over all the modes, most of which carry little heat, the phonons' widths are on average 9.4% of their frequencies, and would be 5.0% without four-phonon scattering. Four-phonon collisions make 28% of the scattering of those that carry the heat.", "Half of the heat is carried by phonons below 100 cm⁻¹, and nine tenths below 517, in a spectrum that reaches 3538 and whose widest gap runs from 1148 to 3475. Half is carried by free paths of over 2.7 nm, in modes that hold 1.6% of the heat capacity. Half is carried by phonons that are faster than 2.6 km/s, and half by those that live longer than 1.1 ps. These medians follow whichever modes still carry the heat, so more scattering can raise them.", "By frequency, in steps of 100 cm⁻¹ from zero, the shares of the heat are 50, 22, 12, 1, 3 and 8%, with 4% above 600. By branch, counted from the lowest at each wavevector, the first 6 carry 4, 29, 11, 8, 8 and 3%, and the other 51 together 38%.", "These are the 8 modes with the largest shares of the heat on this mesh of 378 wavevectors, each with its number of equivalent wavevectors, its frequency, speed and lifetime, and their joint share: branch 3 at q = (0, 1/7, 0), ×2, 56 cm⁻¹, 6.4 km/s, 4.5 ps, 4.5%; branch 2 at q = (0, 1/7, 1/9), ×4, 45 cm⁻¹, 3.8 km/s, 7.9 ps, 4.3%; branch 2 at q = (0, 1/7, 0), ×2, 32 cm⁻¹, 3.7 km/s, 13 ps, 4.1%; branch 2 at q = (1/3, 1/7, 0), ×4, 46 cm⁻¹, 3.6 km/s, 7.5 ps, 3.8%; branch 2 at q = (1/3, 0, −1/9), ×2, 38 cm⁻¹, 3.9 km/s, 11 ps, 3.3%; branch 2 at q = (1/3, 0, 0), ×2, 21 cm⁻¹, 2.5 km/s, 19 ps, 2.6%; branch 2 at q = (1/3, 1/7, −1/9), ×4, 48 cm⁻¹, 3.6 km/s, 4.8 ps, 2.4%; branch 2 at q = (0, 0, 1/9), ×2, 27 cm⁻¹, 3.4 km/s, 6.7 ps, 1.6%. The modes nearest Γ also stand for the longer waves that the mesh misses, so their shares, and those of the lowest frequencies, depend on the mesh. The four-phonon rates are sampled at random, so the lifetime and share of a mode that is scattered mostly that way can be far off.", "It would be 69% higher without four-phonon scattering, the same with one isotope of each element, and the same by relaxation times, which treat every collision as resisting the flow. The rise without four-phonon scattering is more than those collisions' share suggests, partly since it rests on modes with little other scattering, which are sampled coarsely. Tunnelling between modes gives 34% of it, or 0.48 W/(m K), which is left out of the shares of the heat above. Our own correction for the longest sound waves, which phono3py's mesh samples poorly, gives 8% of the conductivity. In grains of 100 nm, whose walls scatter every phonon, it is 1.32 W/(m K), or 93% as much. That includes 0.48 W/(m K) of tunnelling, which was calculated again with the walls' scattering added to the modes' widths. Of the heat in those grains, tunnelling aside, half is carried below 113 cm⁻¹ and nine tenths below 519, and the lowest three branches carry 38%. With tunnelling, the conductivity within such a grain is 1.14 W/(m K) along a, 1.47 along b and 1.42 along c. Tunnelling isn't calculated again for the mean values without four-phonon scattering and with one isotope of each element, but is held at 0.48 W/(m K).", "By the fitted force constants, the lowest optical mode at Γ is 49 cm⁻¹, moving the atoms mostly along b, with 77% of its kinetic energy on Na and 19% on O (15% on O2); and the lowest mode of the waves that double the cell, at the zone-boundary point q = (1, 0, 0), is 31 cm⁻¹, moving the atoms mostly along b, with 74% of its kinetic energy on Na and 24% on O (17% on O2). Under 40 cm⁻¹ the fit can be off by tens of cm⁻¹, and can hide a weak instability. A mode can be low because its atoms are heavy, so these shares needn't show which atom is held most loosely.", "At 300 K its phonons are strongly damped. Heat then also shifts their frequencies, which is left out, and can change the value by a third or more. The widths and the four-phonon share may be too high, and the conductivity too low, since the crystal has stiff bonds, with phonons up to 3538 cm⁻¹, and where such bonds swing, as in a molecular ion, this method can overstate four-phonon scattering. Hydrogen's zero-point motion is large, and its effect on the force constants is left out. In our test, r²SCAN gave LiH 1.5 times its measured conductivity, and NaH 3 times a pressed pellet's.", "A separate calculation of its harmonic spectrum, by frozen waves, found no imaginary mode at its own wavevectors."]}, "run_times": {"this_property": ["Drawing of randomly displaced supercells: 4 s on 4 vCPUs (AMD EPYC).", "r²SCAN+U single point, 42 runs (spin-polarised): from 24 s (114 atoms, 4 k-points) to 2.2 min (190 atoms, 6 k-points) on 16 vCPUs (AMD EPYC), summing to 36 min.", "PBEsol+U single point, 2 runs (38 atoms, spin-polarised): 58 s (24 k-points) and 1.9 min (120 k-points) on 4 vCPUs (Intel Xeon).", "PBEsol+U relaxation (38 atoms, 24 k-points, spin-polarised, 6 steps): 52 s on 4 vCPUs (AMD EPYC).", "PBEsol+U single point with band energies (38 atoms, 120 k-points, bands at 125 k-points, spin-polarised): 5 s on one H100 GPU.", "PBEsol+U single point with band energies (38 atoms, 120 k-points, bands at 74 k-points, spin-polarised): 54 s on 16 vCPUs (AMD EPYC).", "PBEsol+U DFPT permittivity and Born charges with their ground state (38 atoms, 24 k-points, further k-points of its own for the field's response, spin-polarised): 68 s on 16 vCPUs (Intel Xeon 6975P-C).", "phono3py and FourPhonon, phonon Boltzmann transport with three-phonon scattering and randomly sampled four-phonon processes, after a fit of force constants to given forces (19 atoms, 378 three-phonon q-points): 7.5 min on 16 vCPUs (AMD EPYC).", "Together these used 13 vCPU-hours and 5 s of an H100."]}}